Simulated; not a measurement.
{"series": "F on P's site in different crystals, at a charge of +2, as a scatterer of heat", "what_changes": "the host, in order of its own conductivity", "about": "These values are gathered from the members' own records, and the series may have further members that aren't given here. A pair of members is compared in the methods that have both. The methods disagree on it if two put it in opposite orders, each by more than any stated margin, and it's otherwise too close to tell if one is within that margin. Signs are counted likewise. A percentage is null where the mean size is within the margin. Agreement between methods doesn't show that they're right.", "quantities": [{"quantity": "the thermal resistivity that 1e20 defects per cm³ add at 300 K, in m K/kW", "methods_and_checks": ["Each value is from VASP's force constants in that method, our T-matrix for one defect, and phono3py's Boltzmann equation, with our own sum over the three lowest branches. HSE06 and PBEsol take part of their force constants from r²SCAN, so the three aren't independent. Scattering by free carriers is left out, and for dopants that give them the measured added resistivity is typically four times r²SCAN's. For other impurities r²SCAN's is typically off by a factor of 1.6, either way. Both missed our pass mark of 1.5. Defects nearly always lower the conductivity, so the tally of signs says little here."], "members": [{"member": "InP", "note": "It's rough in every method, for a reason that its own record gives. In r²SCAN the guest has moved 0.7 Å off the site of the P that it replaces, so it isn't a plain substitution.", "r²SCAN": 58.3, "HSE06": 51.3, "PBEsol": 65.7}, {"member": "GaP", "note": "In r²SCAN the guest has moved 0.7 Å off the site of the P that it replaces, so it isn't a plain substitution.", "r²SCAN": 24.9, "HSE06": 23.2, "PBEsol": 26.0}, {"member": "AlP", "note": "In r²SCAN the guest has moved 0.8 Å off the site of the P that it replaces, so it isn't a plain substitution.", "r²SCAN": 14.3, "HSE06": 14.2, "PBEsol": 15.7}], "agreement": {"all methods": {"on_each_member's_sign": {"agree": 3, "disagree": 0}, "on_each_pair's_order": {"agree": 3, "disagree": 0}}, "HSE06 against r²SCAN": {"on_each_member's_sign": {"agree": 3, "disagree": 0}, "on_each_pair's_order": {"agree": 3, "disagree": 0}, "mean_difference": -2.93, "mean_absolute_difference_as_percent_of_the_mean_size": 9.0, "mean_absolute_difference_in_changes_between_members_as_percent_of_their_mean_size": 15.7}, "PBEsol against r²SCAN": {"on_each_member's_sign": {"agree": 3, "disagree": 0}, "on_each_pair's_order": {"agree": 3, "disagree": 0}, "mean_difference": 3.3, "mean_absolute_difference_as_percent_of_the_mean_size": 10.2, "mean_absolute_difference_in_changes_between_members_as_percent_of_their_mean_size": 14.3}}}, {"quantity": "the fall in the conductivity, as a mean over directions, at 300 K with 1e20 defects per cm³, in per cent", "methods_and_checks": ["Each value is from VASP's force constants in that method, our T-matrix for one defect, and phono3py's Boltzmann equation, with our own sum over the three lowest branches. HSE06 and PBEsol take part of their force constants from r²SCAN, so the three aren't independent. Scattering by free carriers is left out, and for dopants that give them the measured added resistivity is typically four times r²SCAN's. For other impurities r²SCAN's is typically off by a factor of 1.6, either way. Both missed our pass mark of 1.5. Defects nearly always lower the conductivity, so the tally of signs says little here."], "members": [{"member": "InP", "note": "It's rough in every method, for a reason that its own record gives. In r²SCAN the guest has moved 0.7 Å off the site of the P that it replaces, so it isn't a plain substitution.", "r²SCAN": 78.7, "HSE06": 78.3, "PBEsol": 77.5}, {"member": "GaP", "note": "In r²SCAN the guest has moved 0.7 Å off the site of the P that it replaces, so it isn't a plain substitution.", "r²SCAN": 71.9, "HSE06": 72.4, "PBEsol": 71.9}, {"member": "AlP", "note": "In r²SCAN the guest has moved 0.8 Å off the site of the P that it replaces, so it isn't a plain substitution.", "r²SCAN": 60.5, "HSE06": 60.3, "PBEsol": 56.9}], "agreement": {"margin": 1.0, "all methods": {"on_each_member's_sign": {"agree": 3, "disagree": 0}, "on_each_pair's_order": {"agree": 3, "disagree": 0}}, "HSE06 against r²SCAN": {"on_each_member's_sign": {"agree": 3, "disagree": 0}, "on_each_pair's_order": {"agree": 3, "disagree": 0}, "mean_difference": -0.0333, "mean_absolute_difference_as_percent_of_the_mean_size": 0.5, "mean_absolute_difference_in_changes_between_members_as_percent_of_their_mean_size": 4.9}, "PBEsol against r²SCAN": {"on_each_member's_sign": {"agree": 3, "disagree": 0}, "on_each_pair's_order": {"agree": 3, "disagree": 0}, "mean_difference": -1.6, "mean_absolute_difference_as_percent_of_the_mean_size": 2.3, "mean_absolute_difference_in_changes_between_members_as_percent_of_their_mean_size": 19.8}}}, {"quantity": "the guest's mean stiffness against being moved alone, as a change in per cent from that of the atom that it replaces", "methods_and_checks": ["Each value is from VASP's force constants in that method, our T-matrix for one defect, and phono3py's Boltzmann equation, with our own sum over the three lowest branches. HSE06 and PBEsol take part of their force constants from r²SCAN, so the three aren't independent. Scattering by free carriers is left out, and for dopants that give them the measured added resistivity is typically four times r²SCAN's. For other impurities r²SCAN's is typically off by a factor of 1.6, either way. Both missed our pass mark of 1.5."], "members": [{"member": "InP", "note": "It's rough in every method, for a reason that its own record gives. In r²SCAN the guest has moved 0.7 Å off the site of the P that it replaces, so it isn't a plain substitution.", "r²SCAN": -71.0, "HSE06": -72.0, "PBEsol": -71.0}, {"member": "GaP", "note": "In r²SCAN the guest has moved 0.7 Å off the site of the P that it replaces, so it isn't a plain substitution.", "r²SCAN": -75.0, "HSE06": -76.0, "PBEsol": -75.0}, {"member": "AlP", "note": "In r²SCAN the guest has moved 0.8 Å off the site of the P that it replaces, so it isn't a plain substitution.", "r²SCAN": -63.0, "HSE06": -65.0, "PBEsol": -64.0}], "agreement": {"margin": 2.0, "all methods": {"on_each_member's_sign": {"agree": 3, "disagree": 0}, "on_each_pair's_order": {"agree": 3, "disagree": 0}}, "HSE06 against r²SCAN": {"on_each_member's_sign": {"agree": 3, "disagree": 0}, "on_each_pair's_order": {"agree": 3, "disagree": 0}, "mean_difference": -1.33, "mean_absolute_difference_as_percent_of_the_mean_size": 1.9, "mean_absolute_difference_in_changes_between_members_as_percent_of_their_mean_size": 8.3}, "PBEsol against r²SCAN": {"on_each_member's_sign": {"agree": 3, "disagree": 0}, "on_each_pair's_order": {"agree": 3, "disagree": 0}, "mean_difference": -0.333, "mean_absolute_difference_as_percent_of_the_mean_size": 0.5, "mean_absolute_difference_in_changes_between_members_as_percent_of_their_mean_size": 8.3}}}]}